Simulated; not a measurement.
{"formula": "Mn0.75Sc0.25IrSi", "space_group": "Pnma", "property": "random alloy", "of": {"alloy": "Mn1-xScxIrSi", "x": 0.25}, "method": {"name": "r²SCAN on a special quasirandom cell of 48 atoms, at 0 K and without the entropy of mixing", "program": "The DFT code, and icet 4.0 for the arrangement", "known_error": "We have no test on such alloys, and in our tests on eight alloys of two metals, the mixing energy missed the measured or fitted one by 17 meV per atom on average, and by 48 in Cu–Au."}, "notes": ["The cell's spins were started in the antiferromagnetic order that was found for MnIrSi. No other start was tried, so a lower state may exist, and a real alloy's spins may be disordered. The mixing energy is taken from each end member's own lowest state, which for ScIrSi has no moments.", "In our tests on metals, r²SCAN made strong magnets' moments 14% too large on average, and gave moments to many that have no magnetic order, which can also shift a mixing energy.", "The cell holds only 4 Sc atoms, so it is a rough stand-in for a random alloy."], "values": {"mixing_energy_meV_per_atom": 18.9, "interaction_parameter_eV_per_shared_site": 0.302, "formation_energy_eV_per_atom": -0.826, "net_spin_moment_μB_per_atom": null, "mean_sizes_of_spin_moments_in_atomic_spheres_μB": {"Mn": 3.88, "Ir": 0.05}, "density_g_per_cm3": 10.28, "volume_Å3_per_atom": 14.69, "volume_above_vegards_law_percent": 0.4}, "structure": {"cell": {"a": 6.32, "b": 3.901, "c": 7.152}, "sites": [[{"Mn": 0.75, "Sc": 0.25}, "4c", 0.0211, 0.25, 0.1758], ["Ir", "4c", 0.1608, 0.25, 0.5598], ["Si", "4c", 0.2849, 0.25, 0.8728]], "relaxed_in": "r²SCAN", "starting_structure": "one between the relaxed MnIrSi and ScIrSi, both begun in the structure of MnIrSi, which is a calculated one from the Materials Project"}, "ground_state": {"method": "r²SCAN", "program": "dft", "energy_above_hull_meV_per_atom": 19}, "notes_on_the_results": {"notes": ["The mixing energy takes the end members on the cell's own k-points, and would be 18.9 meV per atom with them on their usual meshes. In our tests on small cells of metals, the k-points left errors of up to 4 meV per atom in the mixing energy.", "The cell's net moment of 0.17 μB per atom doesn't count as a value, since it depends on how this one arrangement shares the atoms between the two directions of spin.", "The structure is the supercell's average, in MnIrSi's symmetry, and the atoms lie up to 0.10 Å from its sites. A learned potential took the relaxation's first steps, and DFT finished it.", "The formation energy is relative to antiferromagnetic δ-Mn (lower in r²SCAN than its usual form), hcp Sc (ferromagnetic in r²SCAN, unlike the real metal; the moments lower that metal by about 40 meV per Sc atom), fcc Ir and diamond Si."]}, "run_times": {"this_property": ["r²SCAN single point, 4 runs (12 atoms, spin-polarised): from 10 s (60 k-points) to 26 s (240 k-points, light settings) on 4 vCPUs (AMD EPYC), summing to 80 s.", "r²SCAN single point, 18 runs (spin-polarised): from 10 s (12 atoms, 240 k-points, light settings) to 32 s (24 atoms, 189 k-points, light settings) on 16 vCPUs (AMD EPYC), summing to 5.2 min.", "r²SCAN relaxation, 3 runs (spin-polarised): from 16 s (12 atoms, 224 k-points, 7 steps) to 40 s (24 atoms, 120 k-points, 6 steps) on 16 vCPUs (AMD EPYC), summing to 85 s.", "r²SCAN single point with band energies, 3 runs (24 atoms, 264 k-points, spin-polarised): from 28 s (bands at 15 k-points) to 81 s (bands at 210 k-points) on 16 vCPUs (AMD EPYC), summing to 2.5 min.", "r²SCAN single point with density of states (24 atoms, 70 k-points, 560-point k-mesh for the density of states, spin-polarised): 36 s on 16 vCPUs (AMD EPYC).", "r²SCAN+SOC single point with density of states (24 atoms, 70 k-points, 560-point k-mesh for the density of states): 19 min on 16 vCPUs (AMD EPYC).", "r²SCAN+SOC single point with band energies (24 atoms, 70 k-points, bands at 14 k-points): 5.5 min on 16 vCPUs (AMD EPYC).", "The learned potential PET-MAD, first guess at the structure, which DFT may not use (12 atoms): 14 s on 4 vCPUs (Intel Xeon).", "r²SCAN single point, 3 runs (12 atoms): from 8 s (224 k-points, light settings) to 17 s (450 k-points) on 4 vCPUs (AMD EPYC), summing to 39 s.", "r²SCAN single point, 5 runs: from 7 s (12 atoms, 224 k-points, spin-polarised, light settings) to 5.3 min (48 atoms, 150 k-points, spin-polarised) on 16 vCPUs, summing to 6.7 min.", "r²SCAN relaxation, 2 runs (6 steps): 10 s (12 atoms, 224 k-points) and 4.3 min (48 atoms, 60 k-points, spin-polarised) on 16 vCPUs (AMD EPYC).", "r²SCAN single point with band energies, 2 runs (12 atoms, 224 k-points): 11 s (bands at 226 k-points) and 17 s (bands at 652 k-points) on 16 vCPUs (AMD EPYC).", "r²SCAN single point with band energies (12 atoms, 224 k-points, bands at 32 k-points): 13 s on 4 vCPUs (AMD EPYC).", "The learned potential PET-OMat, relaxations of the shaken end members, with the choice of their supercell (48 atoms): 23 s on 4 vCPUs (Intel Xeon).", "icet and the learned potential PET-OMat, search for a special quasirandom structure, and its relaxation to start DFT from (48 atoms): 29 s on 4 vCPUs (Intel Xeon).", "Together these used 13 vCPU-hours.", "Of these, the runs added for a random alloy's supercell (methods run: r²SCAN, a learned potential) used 5.8 vCPU-hours.", "A calculation may also rest on runs that weren't added for it.", "Its runs, timed or not, include those on its pure end members."]}}